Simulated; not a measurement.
{"material": "amorphous SiO₂/largely crystalline HfO₂ with an oxide layer of 50% In and 50% Li, at 3.6×10¹⁴ cations/cm²", "family": "thinner and thicker dipole layers between amorphous silica and largely crystalline hafnia", "design": {"dopant": "Li", "codopant": "In", "share": 50, "cations": 4}, "added_cations_1e14_per_cm2": {"In": 1.81, "Li": 1.81}, "method": "Learned potentials made this structure. NEP89 quenched the two films, and PET-MAD relaxed them, and then, with every mass set to 25 u, melted the middle of the stack at 5000 K, held it at 3200 K for 4.5 ps, cooled it to 1400 K in 9 ps and then to 100 K, and relaxed it. r²SCAN at 500 eV (PAW, Γ point, dipole correction) then relaxed it for up to 12 steps, towards 0.12 eV/Å. Atoms tagged 0 stayed where the potentials put them, and those tagged 2 moved as one body. The undoped stacks' and crystalline oxides' values were calculated beforehand in the DFT code, with the same PAW files. A threshold shift is the vacuum step of a blank, which is the same stack with a layer of HfO₂, less this stack's. The blank's layer has as many cations as this one. What HSE06 adds to the blank is taken from a blank with eight. No cell was tested for whether bonds still join the silica to the hafnia.", "check_against_measurements": "At this dose the method failed its check. With La, Al and Y, mean shifts from the blank were 0.165 V off, where predicting no shift gives 0.166, though the three came out in the measured order. From the stack with no layer, which wasn't the check's zero, they were 0.05 V off. The measured values were interpolated or scaled from other doses, and the other elements and quantities are unchecked at this one. No measured shift was compared for In. No measured shift was compared for Li.", "limits": "There is no silicon channel, gate metal or fixed charge, and the layer was put at the interface by hand. The potentials have no explicit long-range electrostatics. PET-MAD's energies favour large dipoles more than r²SCAN's do, so it probably exaggerates differences between layers. The slab's free faces can set its gap. The melt's height is fixed by an assumed volume for each oxide, which the added thickness mostly repeats.", "note": "This is one small glass. Its step scatters from glass to glass by 0.6 to 1.2 V, depending on the layer, so only the mean of many is a prediction. A state's shares are as the DFT code divides it among the atoms, and another division would give other shares.", "zero_of_the_shifts": "The blank only adds HfO₂ to HfO₂, which should shift nothing, yet its vacuum step lies 0.21 ± 0.05 V from that of the stack with no layer, for an unknown cause. So the zero of these shifts is unsure by about that much, and those from the blank were mostly more negative than the measured ones.", "threshold_shift_of_all_cells_V": {"mean": -0.477, "standard_error": 0.083, "cells": 128, "mean_from_the_stack_with_no_layer": -0.264}, "r2SCAN": {"vacuum_step_hafnia_less_silica_eV": -0.404, "slab_gap_eV": 2.423, "highest_filled_state_shares": {"O": 0.95, "Si": 0.0, "Hf": 0.05, "In": 0.0, "Li": 0.0}, "lowest_empty_state_shares": {"O": 0.49, "Si": 0.03, "Hf": 0.03, "In": 0.44, "Li": 0.01}, "threshold_shift_V": -0.357, "largest_force_left_eV_per_angstrom": 0.086, "dopants": {"In": {"effective_coordination_number": 3.9, "oxygen_bond_angstrom": 2.075, "share_of_its_oxygens_on_Si": 0.56, "share_of_its_oxygens_on_Hf": 0.44}, "Li": {"effective_coordination_number": 3.26, "oxygen_bond_angstrom": 1.947, "share_of_its_oxygens_on_Si": 0.29, "share_of_its_oxygens_on_Hf": 0.71}}, "Si_O_Si_bridges": 47, "oxygens_on_one_Si": 3, "O_O_bonds": 0}, "structure_from_the_learned_potentials": {"cell_angstrom": [10.5, 10.5, 27.0], "elements": "O Si O O O Si Si Si Si O O Si O O Si O O Si O O O Si O O O O O Si Si Si O O O O O Si O Si O Si O O O Si Si O O O Si Si O O Si O Si O O O O O O Si O O Si O O O O O O Si Hf O O Hf O Hf O Hf O O Hf O Hf O O O O O Hf Hf Hf O O Hf O O O Hf O Hf O Hf O O O O Hf Hf Hf Hf O Hf O O O Hf O O O O O Hf O Hf O O O O Hf O O O O Hf O O O O O Hf O O In O O O In Li Li O", "tags": "00010110100001111010110111100011010001011100000110011110100001100101011122221121112222111111222122112222111122111222211221212211111221112122221111111111", "positions_angstrom": [[9.705, 2.914, 5.142], [5.353, 4.503, 6.553], [2.316, 9.972, 5.667], [7.243, 3.815, 10.537], [0.91, 6.389, 7.482], [9.532, 5.831, 12.856], [5.182, 8.748, 10.727], [0.956, 6.766, 5.883], [1.627, 7.211, 11.556], [6.154, 0.969, 7.748], [7.594, 1.298, 5.58], [10.492, 2.656, 8.292], [0.578, 3.699, 7.197], [8.397, 8.25, 10.223], [4.294, 0.965, 11.607], [1.426, 7.244, 9.934], [1.833, 10.136, 10.164], [9.18, 1.547, 5.918], [5.581, 9.659, 9.449], [6.654, 5.392, 6.173], [4.28, 3.48, 16.201], [1.731, 10.285, 11.782], [1.204, 1.643, 8.67], [2.767, 0.983, 12.209], [8.425, 7.024, 12.666], [5.236, 1.856, 12.553], [9.137, 4.496, 11.976], [7.882, 5.614, 7.179], [3.874, 9.891, 6.203], [2.011, 6.292, 8.668], [0.419, 6.543, 12.379], [6.637, 6.306, 9.842], [5.508, 2.968, 6.036], [2.931, 6.247, 12.018], [10.183, 0.298, 5.569], [0.75, 9.684, 6.132], [4.953, 0.424, 5.5], [8.073, 6.916, 9.422], [9.308, 1.839, 7.517], [3.818, 5.866, 10.652], [9.812, 0.238, 9.967], [4.974, 4.764, 10.708], [0.666, 5.363, 5.06], [6.073, 1.426, 6.182], [3.725, 6.947, 6.366], [9.153, 5.271, 6.334], [5.13, 4.514, 8.174], [2.689, 5.167, 9.632], [8.852, 4.328, 10.334], [10.303, 4.247, 5.875], [4.221, 5.457, 5.908], [9.902, 3.328, 9.638], [0.726, 0.129, 9.108], [8.564, 9.704, 12.26], [6.193, 4.745, 9.492], [3.804, 10.355, 7.767], [8.535, 1.764, 11.873], [2.442, 7.147, 5.43], [4.506, 8.368, 6.128], [0.769, 9.697, 7.765], [0.193, 8.203, 5.666], [7.951, 8.305, 11.792], [4.437, 9.83, 11.688], [7.91, 7.113, 7.829], [4.909, 0.551, 8.717], [1.832, 8.69, 12.208], [7.689, 4.542, 8.4], [4.444, 1.43, 10.001], [3.37, 6.848, 7.962], [4.316, 7.422, 10.362], [9.228, 5.858, 9.882], [9.382, 0.454, 11.571], [0.94, 6.503, 21.502], [0.931, 2.501, 19.933], [0.94, 5.026, 20.118], [4.438, 1.249, 21.514], [0.816, 0.814, 16.247], [2.509, 10.18, 16.447], [2.689, 5.353, 21.934], [0.881, 2.278, 17.804], [6.296, 3.9, 14.263], [7.91, 0.818, 16.277], [6.187, 3.912, 20.407], [6.19, 0.101, 21.94], [0.936, 1.246, 21.513], [7.936, 10.28, 20.119], [9.663, 1.102, 18.16], [2.687, 3.654, 18.288], [2.711, 8.906, 18.045], [2.802, 6.338, 18.011], [6.346, 4.65, 16.168], [4.41, 2.177, 17.778], [7.938, 6.502, 21.504], [4.434, 7.75, 19.926], [0.938, 10.281, 20.112], [9.709, 4.933, 16.314], [2.686, 2.543, 21.888], [7.933, 2.502, 19.928], [7.949, 8.842, 16.383], [9.602, 10.149, 16.773], [6.19, 7.792, 21.881], [7.937, 1.251, 21.512], [4.439, 10.277, 20.125], [2.688, 3.911, 20.412], [9.702, 3.644, 18.246], [6.162, 8.857, 18.318], [0.647, 8.825, 16.288], [7.837, 6.031, 16.157], [6.187, 9.164, 20.409], [9.687, 9.167, 20.398], [6.252, 10.137, 16.722], [2.668, 4.837, 16.631], [2.666, 9.003, 14.738], [4.438, 6.497, 21.509], [2.681, 7.795, 21.879], [9.68, 2.547, 21.89], [7.933, 7.752, 19.919], [0.948, 7.469, 17.758], [0.975, 3.664, 16.299], [9.689, 5.357, 21.932], [4.437, 5.026, 20.118], [8.117, 3.548, 16.244], [9.688, 7.798, 21.869], [4.529, 7.445, 17.817], [4.434, 2.498, 19.929], [2.686, 9.163, 20.404], [2.64, 1.157, 17.97], [9.708, 5.332, 14.352], [9.713, 6.358, 17.827], [6.073, 6.257, 17.853], [7.883, 7.363, 17.737], [9.689, 0.103, 21.929], [6.188, 5.351, 21.932], [9.679, 8.858, 18.329], [6.164, 1.088, 18.119], [7.952, 2.288, 17.808], [2.683, 0.1, 21.933], [4.283, 5.97, 15.7], [7.937, 5.03, 20.116], [0.94, 7.752, 19.915], [6.185, 2.543, 21.883], [9.686, 3.914, 20.413], [6.206, 3.6, 18.056], [4.437, 0.621, 16.242], [4.043, 7.617, 14.542], [5.037, 8.521, 16.119], [6.336, 8.276, 11.796], [1.16, 6.204, 16.104], [7.056, 2.985, 12.572], [1.016, 7.847, 14.73], [4.762, 2.707, 14.332], [0.33, 0.369, 12.327]]}, "structure_after_r2SCAN": {"cell_angstrom": [10.5, 10.5, 27.0], "elements": "O Si O O O Si Si Si Si O O Si O O Si O O Si O O O Si O O O O O Si Si Si O O O O O Si O Si O Si O O O Si Si O O O Si Si O O Si O Si O O O O O O Si O O Si O O O O O O Si Hf O O Hf O Hf O Hf O O Hf O Hf O O O O O Hf Hf Hf O O Hf O O O Hf O Hf O Hf O O O O Hf Hf Hf Hf O Hf O O O Hf O O O O O Hf O Hf O O O O Hf O O O O Hf O O O O O Hf O O In O O O In Li Li O", "tags": "00010110100001111010110111100011010001011100000110011110100001100101011122221121112222111111222122112222111122111222211221212211111221112122221111111111", "positions_angstrom": [[9.705, 2.914, 5.142], [5.353, 4.503, 6.553], [2.316, 9.972, 5.667], [7.08, 3.73, 10.391], [0.91, 6.389, 7.482], [9.475, 5.772, 12.597], [5.121, 8.764, 10.735], [0.956, 6.766, 5.883], [1.504, 7.284, 11.451], [6.154, 0.969, 7.748], [7.594, 1.298, 5.58], [10.492, 2.656, 8.292], [0.578, 3.699, 7.197], [8.121, 8.282, 10.269], [4.308, 1.02, 11.599], [1.494, 7.358, 9.828], [1.891, 10.17, 10.169], [9.18, 1.547, 5.918], [5.568, 9.63, 9.454], [6.654, 5.392, 6.173], [4.736, 3.764, 15.755], [1.752, 10.326, 11.787], [1.204, 1.643, 8.67], [2.778, 1.037, 12.196], [8.239, 6.881, 12.65], [5.332, 1.878, 12.464], [8.949, 4.477, 11.719], [7.882, 5.614, 7.179], [3.874, 9.891, 6.203], [2.011, 6.292, 8.668], [0.119, 6.712, 11.941], [6.535, 6.286, 9.821], [5.508, 2.968, 6.036], [2.704, 6.246, 11.981], [10.183, 0.298, 5.569], [0.75, 9.684, 6.132], [4.953, 0.424, 5.5], [7.958, 6.952, 9.417], [9.308, 1.839, 7.517], [3.671, 5.868, 10.71], [9.85, 0.086, 9.956], [4.841, 4.782, 10.764], [0.666, 5.363, 5.06], [6.073, 1.426, 6.182], [3.725, 6.947, 6.366], [9.153, 5.271, 6.334], [5.13, 4.514, 8.174], [2.618, 5.147, 9.624], [8.663, 4.36, 10.031], [10.303, 4.247, 5.875], [4.221, 5.457, 5.908], [9.847, 3.362, 9.571], [0.763, 0.112, 9.109], [8.628, 9.581, 12.316], [6.016, 4.741, 9.558], [3.804, 10.355, 7.767], [8.476, 1.596, 11.709], [2.442, 7.147, 5.43], [4.506, 8.368, 6.128], [0.769, 9.697, 7.765], [0.193, 8.203, 5.666], [7.882, 8.242, 11.876], [4.417, 9.873, 11.673], [7.91, 7.113, 7.829], [4.909, 0.551, 8.717], [1.762, 8.712, 12.209], [7.689, 4.542, 8.4], [4.43, 1.437, 9.976], [3.37, 6.848, 7.962], [4.266, 7.417, 10.475], [9.148, 5.928, 9.794], [9.397, 0.336, 11.542], [1.448, 6.729, 20.93], [1.439, 2.727, 19.362], [1.447, 5.252, 19.546], [4.945, 1.475, 20.943], [1.362, 1.084, 15.651], [3.031, 10.422, 15.878], [3.197, 5.578, 21.363], [1.418, 2.508, 17.231], [6.556, 4.116, 13.91], [8.432, 1.082, 15.674], [6.695, 4.138, 19.836], [6.697, 0.326, 21.369], [1.444, 1.472, 20.942], [8.443, 10.505, 19.548], [10.181, 1.343, 17.557], [3.16, 3.887, 17.739], [3.264, 9.144, 17.468], [3.281, 6.591, 17.474], [6.792, 4.934, 15.78], [4.904, 2.404, 17.259], [8.446, 6.728, 20.933], [4.942, 7.976, 19.355], [1.445, 10.507, 19.541], [10.191, 5.135, 15.909], [3.194, 2.768, 21.317], [8.441, 2.728, 19.357], [8.503, 9.1, 15.807], [10.14, 10.404, 16.163], [6.698, 8.018, 21.31], [8.445, 1.476, 20.941], [4.946, 10.503, 19.554], [3.195, 4.136, 19.841], [10.207, 3.872, 17.678], [6.679, 9.115, 17.748], [1.203, 9.094, 15.723], [8.346, 6.282, 15.67], [6.695, 9.39, 19.838], [10.194, 9.392, 19.827], [6.801, 10.403, 16.142], [3.147, 5.124, 16.099], [3.353, 9.165, 14.308], [4.946, 6.723, 20.938], [3.189, 8.021, 21.308], [10.188, 2.772, 21.319], [8.441, 7.978, 19.348], [1.436, 7.728, 17.205], [1.488, 3.913, 15.764], [10.196, 5.583, 21.36], [4.945, 5.252, 19.547], [8.528, 3.802, 15.765], [10.196, 8.023, 21.298], [5.019, 7.707, 17.21], [4.942, 2.724, 19.358], [3.194, 9.389, 19.833], [3.154, 1.372, 17.424], [10.057, 5.189, 13.922], [10.208, 6.622, 17.348], [6.56, 6.51, 17.342], [8.388, 7.646, 17.188], [10.197, 0.328, 21.358], [6.696, 5.576, 21.361], [10.205, 9.124, 17.742], [6.686, 1.334, 17.557], [8.45, 2.493, 17.257], [3.191, 0.326, 21.362], [4.761, 6.332, 15.224], [8.445, 5.255, 19.545], [1.448, 7.977, 19.344], [6.692, 2.769, 21.312], [10.194, 4.14, 19.842], [6.676, 3.84, 17.574], [4.964, 0.89, 15.667], [4.886, 7.951, 13.884], [5.75, 8.746, 15.533], [6.209, 8.283, 11.986], [1.581, 6.448, 15.568], [7.24, 2.992, 12.427], [1.766, 8.075, 14.286], [5.075, 2.835, 14.147], [0.331, 0.383, 12.319]]}, "run_times": ["melt and quench of 2 cells with the learned potential PET-MAD, 64 runs (152 atoms): 3,425 to 6,943 s each on 4 vCPUs (AMD EPYC, Intel Xeon).", "r²SCAN relaxation, 128 runs (152 atoms): 103 to 882 s each on 16 vCPUs (AMD EPYC, Intel Xeon).", "HSE06 single point, 4 runs (152 atoms): 341 to 690 s each on 16 vCPUs (AMD EPYC, Intel Xeon)."]}